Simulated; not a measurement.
{"material": "amorphous SiO₂/largely crystalline HfO₂ with an oxide layer of 75% Ce and 25% Ac", "family": "dipole layers between amorphous silica and largely crystalline hafnia", "design": {"dopant": "Ac", "codopant": "Ce", "share": 75}, "added_cations_1e14_per_cm2": {"Ac": 1.81, "Ce": 5.44}, "method": "Learned potentials made this structure. NEP89 quenched the two films, and PET-MAD relaxed them, and then, with every mass set to 25 u, melted the middle of the stack at 5000 K, held it at 3200 K for 4.5 ps, cooled it to 1400 K in 9 ps and then to 100 K, and relaxed it. r²SCAN at 500 eV (PAW, Γ point, dipole correction) then relaxed it for up to 12 steps, towards 0.12 eV/Å. Atoms tagged 0 stayed where the potentials put them, and those tagged 2 moved as one body. The undoped stacks' and crystalline oxides' values were calculated beforehand in the DFT code, with the same PAW files. A threshold shift is the vacuum step of a blank, which is the same stack with a layer of HfO₂, less this stack's.", "check_against_measurements": "This method missed its check: for six elements, differences between mean shifts were 0.32 V off, where 0.25 was allowed and predicting no change gives 0.44. That supports a large change's direction, and not its size. The other quantities are unchecked. No measured shift was compared for Ac. No measured shift was compared for Ce.", "limits": "There is no silicon channel, gate metal or fixed charge, and the layer was put at the interface by hand. The potentials have no explicit long-range electrostatics. PET-MAD's energies favour large dipoles more than r²SCAN's do, so it probably exaggerates differences between layers. The slab's free faces can set its gap. The melt's height is fixed by an assumed volume for each oxide, which the added thickness mostly repeats.", "note": "This is one small glass. Its step scatters from glass to glass by 0.6 to 1.2 V, depending on the layer, so only the mean of many is a prediction. A state's shares are as the DFT code divides it among the atoms, and another division would give other shares.", "zero_of_the_shifts": "The blank only adds HfO₂ to HfO₂, which should shift nothing, yet its vacuum step lies 0.26 ± 0.05 V from that of the stack with no layer, for an unknown cause. So the zero of these shifts is unsure by about that much, and those from the blank were mostly more negative than the measured ones.", "threshold_shift_of_all_cells_V": {"mean": -0.595, "standard_error": 0.069, "cells": 121, "mean_from_the_stack_with_no_layer": -0.328}, "r2SCAN": {"vacuum_step_hafnia_less_silica_eV": -0.913, "slab_gap_eV": 1.059, "highest_filled_state_shares": {"Si": 0.01, "O": 0.94, "Hf": 0.03, "Ce": 0.01, "Ac": 0.0}, "lowest_empty_state_shares": {"Si": 0.0, "O": 0.03, "Hf": 0.0, "Ce": 0.97, "Ac": 0.0}, "threshold_shift_V": 0.292, "largest_force_left_eV_per_angstrom": 0.16, "dopants": {"Ac": {"effective_coordination_number": 5.61, "oxygen_bond_angstrom": 2.535, "share_of_its_oxygens_on_Si": 0.75, "share_of_its_oxygens_on_Hf": 0.25}, "Ce": {"effective_coordination_number": 4.99, "oxygen_bond_angstrom": 2.233, "share_of_its_oxygens_on_Si": 0.59, "share_of_its_oxygens_on_Hf": 0.27}}, "Si_O_Si_bridges": 36, "oxygens_on_one_Si": 26, "O_O_bonds": 0}, "structure_from_the_learned_potentials": {"cell_angstrom": [10.5, 10.5, 30.0], "elements": "Si O O Si Si O O O O Si O O O Si O Si O Si O O O O Si O Si Si Si Si O O Si O O O Si Si Si Si O O O O Si O O O Si O O O O O O O O Si O O O O O O O O O Si O Si O Si O Si O O O Hf O O Hf O Hf Hf Hf O O Hf Hf O Hf O O O Hf O Hf O O O O O Hf Hf O O Hf O Hf O O O O O O Hf Hf O O Hf O O O O O Hf O Hf O O O Hf O Hf O O O Hf Hf O O Hf O O O O O O O O Ce Ac Ac Ce O O O O O Ce O Ce O Ce Ce O O O O", "tags": "01111010111010101101110001110011001101001000010100111111110111100010000121221121212121122221121111212221221111211112212212112222221221121211212111111111111111111111111", "positions_angstrom": [[6.169, 8.598, 8.657], [3.125, 2.294, 12.403], [9.987, 3.276, 9.59], [5.97, 0.288, 11.756], [1.909, 9.997, 19.428], [3.147, 6.063, 6.897], [10.262, 8.201, 10.19], [7.966, 6.501, 6.154], [5.45, 8.008, 9.97], [9.083, 8.403, 14.687], [4.731, 0.978, 17.648], [3.481, 0.656, 8.317], [2.265, 8.614, 16.1], [1.668, 5.991, 7.588], [6.791, 9.303, 11.703], [1.436, 3.488, 6.288], [0.453, 8.883, 19.178], [2.942, 7.722, 17.296], [7.749, 8.847, 8.848], [0.796, 0.661, 20.045], [5.306, 0.857, 10.374], [5.111, 4.768, 13.813], [9.06, 3.06, 6.634], [9.16, 4.525, 7.278], [2.323, 1.757, 8.505], [10.27, 4.053, 10.954], [7.587, 2.981, 12.433], [0.855, 6.89, 10.391], [2.502, 4.258, 5.275], [5.231, 5.897, 5.497], [8.769, 7.799, 9.583], [9.101, 3.469, 11.954], [0.892, 1.212, 9.026], [1.892, 6.64, 9.067], [6.42, 7.745, 11.242], [9.709, 1.959, 17.21], [6.396, 6.218, 6.641], [5.275, 4.977, 12.232], [6.425, 4.864, 7.578], [9.197, 1.808, 7.667], [7.892, 7.187, 10.807], [5.918, 7.503, 7.497], [6.14, 3.351, 7.002], [2.119, 2.193, 6.952], [5.834, 2.175, 8.071], [2.888, 2.815, 9.646], [3.899, 4.96, 5.925], [7.671, 3.012, 14.035], [10.445, 3.09, 5.694], [4.702, 3.563, 6.252], [8.429, 2.552, 16.41], [0.455, 4.386, 19.336], [10.286, 8.645, 15.724], [10.324, 5.63, 10.63], [5.72, 6.568, 12.085], [2.874, 3.314, 11.22], [9.837, 7.968, 13.293], [9.17, 0.793, 10.227], [7.493, 2.953, 6.119], [1.623, 7.154, 11.756], [6.234, 9.476, 15.991], [8.372, 9.84, 14.273], [3.065, 8.57, 18.728], [9.209, 6.753, 8.485], [0.376, 6.528, 6.667], [5.028, 0.92, 8.736], [4.969, 10.464, 12.961], [9.854, 1.72, 9.15], [5.696, 10.062, 8.236], [9.309, 6.097, 7.037], [1.32, 4.409, 7.648], [4.088, 1.611, 16.306], [7.308, 10.28, 22.907], [7.184, 6.126, 18.993], [2.054, 2.545, 24.672], [5.559, 3.916, 23.197], [3.502, 3.121, 16.231], [4.403, 7.431, 16.549], [3.81, 6.5, 24.3], [2.135, 8.99, 20.995], [2.058, 3.915, 23.2], [5.358, 10.375, 19.226], [9.058, 9.166, 23.2], [3.347, 0.436, 19.886], [5.561, 5.354, 24.723], [7.365, 2.152, 20.571], [9.256, 10.205, 19.374], [7.307, 7.754, 22.716], [0.31, 6.501, 24.3], [0.305, 7.753, 22.715], [9.058, 7.796, 24.673], [5.66, 6.431, 20.989], [0.169, 2.507, 20.556], [5.56, 0.105, 24.723], [2.315, 5.035, 19.104], [8.059, 7.259, 15.215], [2.051, 6.411, 20.536], [8.984, 3.675, 21.055], [2.055, 7.795, 24.675], [0.563, 2.093, 16.358], [2.057, 9.165, 23.201], [7.31, 6.501, 24.299], [3.803, 7.753, 22.716], [3.365, 7.851, 13.762], [0.308, 1.252, 24.298], [0.308, 10.279, 22.909], [0.345, 7.574, 20.664], [5.327, 1.544, 15.223], [5.56, 1.217, 20.753], [9.576, 2.482, 18.726], [0.304, 2.503, 22.713], [3.874, 3.648, 19.114], [9.158, 5.221, 17.23], [8.9, 4.768, 19.134], [7.328, 7.667, 20.432], [9.058, 0.104, 24.723], [3.802, 2.503, 22.714], [5.616, 4.924, 19.608], [0.31, 5.03, 22.91], [2.059, 0.104, 24.724], [2.065, 3.334, 21.027], [5.556, 2.546, 24.669], [6.292, 5.418, 16.417], [3.995, 7.646, 20.496], [2.061, 5.353, 24.725], [3.809, 1.252, 24.298], [9.055, 2.546, 24.669], [3.808, 5.03, 22.91], [5.556, 7.796, 24.671], [9.058, 3.917, 23.197], [7.157, 3.593, 19.137], [7.309, 1.253, 24.296], [3.808, 10.279, 22.91], [7.288, 0.545, 19.117], [10.28, 5.086, 14.397], [5.558, 9.167, 23.199], [3.826, 2.294, 20.641], [7.304, 2.505, 22.713], [5.488, 3.651, 21.142], [0.946, 10.325, 16.119], [9.059, 5.355, 24.723], [9.043, 8.905, 21.069], [7.309, 5.032, 22.907], [9.227, 6.414, 20.372], [2.463, 5.217, 14.523], [9.034, 1.11, 20.904], [7.195, 1.371, 12.155], [6.508, 3.991, 11.759], [4.31, 5.185, 15.701], [9.753, 10.187, 12.209], [1.66, 2.769, 14.238], [1.337, 6.892, 13.941], [1.26, 3.738, 11.575], [4.119, 6.151, 19.058], [5.516, 9.045, 21.088], [3.926, 4.587, 11.377], [2.18, 6.261, 17.452], [4.249, 9.347, 14.705], [2.953, 0.68, 15.522], [7.27, 0.908, 15.423], [0.606, 0.483, 14.065], [6.803, 7.606, 17.132], [8.475, 4.812, 15.343], [8.171, 8.552, 18.7], [1.781, 0.056, 17.868], [5.667, 8.362, 18.892], [9.531, 0.304, 17.261]]}, "structure_after_r2SCAN": {"cell_angstrom": [10.5, 10.5, 30.0], "elements": "Si O O Si Si O O O O Si O O O Si O Si O Si O O O O Si O Si Si Si Si O O Si O O O Si Si Si Si O O O O Si O O O Si O O O O O O O O Si O O O O O O O O O Si O Si O Si O Si O O O Hf O O Hf O Hf Hf Hf O O Hf Hf O Hf O O O Hf O Hf O O O O O Hf Hf O O Hf O Hf O O O O O O Hf Hf O O Hf O O O O O Hf O Hf O O O Hf O Hf O O O Hf Hf O O Hf O O O O O O O O Ce Ac Ac Ce O O O O O Ce O Ce O Ce Ce O O O O", "tags": "01111010111010101101110001110011001101001000010100111111110111100010000121221121212121122221121111212221221111211112212212112222221221121211212111111111111111111111111", "positions_angstrom": [[6.169, 8.598, 8.657], [3.077, 2.351, 12.347], [10.028, 3.291, 9.547], [6.035, 0.47, 11.768], [1.719, 10.387, 19.377], [3.147, 6.063, 6.897], [10.281, 8.27, 10.104], [7.966, 6.501, 6.154], [5.447, 8.001, 9.955], [9.037, 8.744, 14.546], [4.531, 1.386, 17.724], [3.481, 0.656, 8.317], [2.212, 8.975, 16.083], [1.668, 5.991, 7.588], [6.615, 9.406, 11.728], [1.436, 3.488, 6.288], [0.302, 9.251, 19.073], [2.878, 8.019, 17.241], [7.749, 8.847, 8.848], [0.568, 1.03, 19.937], [5.274, 0.902, 10.388], [5.098, 4.777, 13.701], [9.06, 3.06, 6.634], [9.16, 4.525, 7.278], [2.323, 1.757, 8.505], [10.31, 4.145, 10.857], [7.592, 3.208, 12.228], [0.864, 6.97, 10.36], [2.502, 4.258, 5.275], [5.231, 5.897, 5.497], [8.774, 7.818, 9.581], [9.135, 3.624, 11.866], [0.892, 1.212, 9.026], [1.892, 6.64, 9.067], [6.399, 7.845, 11.254], [9.494, 2.246, 17.059], [6.396, 6.218, 6.641], [5.252, 5.077, 12.132], [6.425, 4.864, 7.578], [9.197, 1.808, 7.667], [7.896, 7.304, 10.858], [5.918, 7.503, 7.497], [6.14, 3.351, 7.002], [2.119, 2.193, 6.952], [5.834, 2.175, 8.071], [2.887, 2.843, 9.604], [3.899, 4.96, 5.925], [7.581, 3.358, 13.827], [10.445, 3.09, 5.694], [4.702, 3.563, 6.252], [8.266, 2.794, 16.162], [0.251, 4.74, 19.193], [10.217, 8.944, 15.625], [10.325, 5.721, 10.58], [5.684, 6.681, 12.117], [2.878, 3.376, 11.163], [9.83, 8.185, 13.214], [9.164, 0.819, 10.239], [7.493, 2.953, 6.119], [1.578, 7.322, 11.731], [6.094, 9.908, 15.802], [8.452, 10.192, 14.038], [2.998, 8.907, 18.652], [9.209, 6.753, 8.485], [0.376, 6.528, 6.667], [5.028, 0.92, 8.736], [5.286, 10.978, 13.201], [9.854, 1.72, 9.15], [5.696, 10.062, 8.236], [9.309, 6.097, 7.037], [1.32, 4.409, 7.648], [3.991, 2.066, 16.381], [7.089, 10.653, 22.794], [6.998, 6.472, 18.832], [1.835, 2.917, 24.56], [5.339, 4.289, 23.084], [3.264, 3.532, 16.317], [4.319, 7.713, 16.443], [3.591, 6.872, 24.187], [1.918, 9.348, 20.896], [1.839, 4.287, 23.087], [5.157, 10.703, 19.22], [8.838, 9.539, 23.087], [3.124, 0.804, 19.882], [5.342, 5.727, 24.611], [7.162, 2.5, 20.477], [9.089, 10.588, 19.286], [7.087, 8.127, 22.603], [0.091, 6.874, 24.187], [0.086, 8.126, 22.603], [8.839, 8.168, 24.56], [5.487, 6.794, 20.864], [-0.037, 2.89, 20.44], [5.341, 0.477, 24.61], [2.118, 5.373, 18.982], [7.968, 7.638, 15.063], [1.83, 6.766, 20.412], [8.774, 4.052, 20.919], [1.836, 8.167, 24.562], [0.38, 2.38, 16.241], [1.838, 9.538, 23.088], [7.091, 6.874, 24.186], [3.584, 8.126, 22.604], [3.124, 8.409, 13.621], [0.089, 1.624, 24.185], [0.089, 10.651, 22.797], [0.128, 7.933, 20.549], [5.329, 2.286, 15.448], [5.357, 1.583, 20.699], [9.361, 2.822, 18.567], [0.085, 2.875, 22.601], [3.694, 4.024, 19.014], [9.013, 5.532, 17.086], [8.693, 5.114, 19.008], [7.136, 8.027, 20.275], [8.839, 0.477, 24.61], [3.582, 2.875, 22.601], [5.424, 5.285, 19.504], [0.091, 5.403, 22.797], [1.84, 0.476, 24.611], [1.86, 3.713, 20.898], [5.336, 2.918, 24.556], [6.305, 5.77, 16.204], [3.752, 7.957, 20.437], [1.842, 5.726, 24.612], [3.589, 1.624, 24.185], [8.836, 2.918, 24.556], [3.589, 5.402, 22.797], [5.337, 8.168, 24.558], [8.839, 4.289, 23.085], [6.951, 3.937, 19.02], [7.09, 1.625, 24.183], [3.588, 10.651, 22.797], [7.105, 0.822, 19.112], [10.273, 5.403, 14.297], [5.338, 9.539, 23.086], [3.634, 2.668, 20.541], [7.084, 2.878, 22.6], [5.287, 4.023, 21.033], [0.834, 10.643, 16.095], [8.84, 5.727, 24.61], [8.831, 9.266, 20.94], [7.09, 5.404, 22.795], [9.022, 6.772, 20.236], [2.534, 5.55, 14.433], [8.855, 1.505, 20.818], [7.251, 1.6, 12.017], [6.513, 4.192, 11.524], [4.341, 5.408, 15.58], [10.278, 10.304, 12.062], [1.628, 3.082, 14.229], [1.229, 7.128, 13.954], [1.283, 3.85, 11.499], [3.918, 6.516, 18.956], [5.233, 9.392, 20.972], [3.916, 4.666, 11.275], [2.017, 6.616, 17.334], [4.097, 9.698, 14.732], [2.978, 1.081, 15.517], [7.052, 1.283, 14.887], [0.758, 0.711, 14.048], [6.758, 8.022, 17.009], [8.365, 5.123, 15.211], [8.109, 8.856, 18.518], [1.694, 0.438, 17.817], [5.65, 8.737, 18.775], [9.419, 0.597, 17.201]]}, "run_times": ["melt and quench of 2 cells with the learned potential PET-MAD, 64 runs (167 atoms): 2,176 to 5,663 s each on 4 vCPUs (AMD EPYC, Intel Xeon).", "r²SCAN relaxation, 126 runs (167 atoms): 623 to 8,731 s each on 16 vCPUs (AMD EPYC, Intel Xeon).", "HSE06 single point, 4 runs (167 atoms): 1,169 to 1,828 s each on 16 vCPUs (AMD EPYC, Intel Xeon).", "r²SCAN relaxation, with no result as it passed its time limit: 21,604 s on 16 vCPUs (Intel Xeon)."]}